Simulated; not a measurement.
{"formula": "K4W2OCl10", "space_group": "I4/mmm", "property": "magnetic ordering temperature, exchange couplings and magnons", "method": {"name": "r²SCAN+U+rVV10 (U = 3 eV on W) fit to collinear orders' energies, with a classical Monte Carlo", "program": "The DFT code and UppASD 6.0.2", "known_error": "On oxides and fluorides with a U it was mostly too low, and came within a quarter of the measured ordering temperature for 7 of 9 in our first test but only 1 of 11 in a second, where it gave 0.1 to 2 times the measured one, and it was far too high for a ferromagnetic iodide."}, "notes": ["Those differ slightly, which adds to the error of any difference between the runs, and can by itself fail a check.", "The Curie–Weiss temperature is much rougher than an ordering temperature, and can have the wrong sign where couplings compete.", "With the same couplings, quantum spins S would have mean-field and Curie–Weiss temperatures (S + 1)/S times as large as these classical ones.", "With a U the couplings and magnons may still be too strong. Classical spins order too low, which can hide that in the temperature.", "The values leave out spin–orbit coupling.", "The remaining notes are on the crystal's structure and ground state.", "The magnetic orders were compared without spin–orbit coupling, which is strong on W, and can change which is lowest.", "r²SCAN+U+rVV10 can choose the wrong magnetic order, or give one to a crystal that really has none."], "caution": "Some of these results are doubtful; see the notes after them.", "structure": {"cell": {"a": 7.071, "c": 17.477}, "sites": [["K", "4c", 0, 0.5, 0], ["K", "4d", 0, 0.5, 0.25], ["W", "4e", 0, 0, 0.1072], ["O", "2a", 0, 0, 0], ["Cl", "4e", 0, 0, 0.2453], ["Cl", "16m", 0.2429, 0.2429, 0.1127]], "relaxed_in": "r²SCAN+U+rVV10 (U = 3 eV on W)", "starting_structure": "a measured one from the Crystallography Open Database"}, "values": {"neel_temperature_K": null}, "ground_state": {"method": "r²SCAN+U+rVV10", "program": "dft", "energy_above_hull_meV_per_atom": 0, "magnetic_order": "antiferromagnetic"}, "notes_on_the_results": {"notes": ["The fit is too poor for any of the figures below to be given as a value. Such a misfit comes from couplings of more than two spins, from orbitals that are filled differently in different orders, or from longer couplings than could be fitted.", "The couplings are from the energies of collinear orders, with the relaxed crystal held. 10 runs were made, in cells of up to 34 atoms, of which 1 is left out, for moments that changed their sizes or directions. The k-meshes have 15 to 32 points.", "They are fitted to E = −Σ J e·e over pairs of unit vectors, so a positive J favours parallel spins. There are 3 couplings, out to 7.1 Å, which take in those of longer bonds. Of the couplings, 2 are too small to tell from none, and taken as none. The fit misses the energies by 110 meV per spin, where those energies span 550 meV per spin. The spins are W 2.0 μB, by the orders' net moments.", "The chief couplings in meV, each with the first atom's number of such neighbours: W–W +333.4 (1 at 3.75 Å).", "All of one atom's couplings add up to: W +333 meV.", "In the model this order is stable against every small turn, so no spiral, canting or other order lies lower.", "In a classical Monte Carlo (UppASD) it is disordered even at a twenty-fifth of the 1290 K of mean field, so no ordering temperature or magnons are given. Its couplings of over a twentieth of the strongest join the spins only into small groups. The Curie–Weiss temperature is +1290 K.", "The remaining notes are on the crystal's structure and ground state.", "The ground state's band edges weren't searched for again with spin–orbit coupling, so its gap with that may be too wide.", "The gap in r²SCAN+U+rVV10 may be too narrow, but a U on Mo or W can also open a gap in a crystal that is really a metal."]}, "run_times": {"this_property": ["r²SCAN+U+rVV10 single point, 7 runs (34 atoms, spin-polarised): from 13 s (15 k-points) to 18 s (16 k-points) on 16 vCPUs (AMD EPYC), summing to 1.9 min.", "r²SCAN+U+rVV10 single point, 2 runs (17 atoms, 32 k-points, spin-polarised): 22 to 38 s each on 4 vCPUs (AMD EPYC).", "r²SCAN+U+rVV10 single point (34 atoms, 16 k-points, spin-polarised): 34 s on 16 vCPUs (AMD EPYC).", "UppASD, classical Heisenberg Monte Carlo temperature scan with the model's ground state and spin waves (4 spins and 2 couplings per cell, supercells of some thousands of spins): 6 s on 16 vCPUs (AMD EPYC).", "Together these used 44 vCPU-minutes."]}}